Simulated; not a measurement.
{"formula": "CsNa2Cl3·2H2O", "space_group": "C2/c", "property": "refractive index and optical absorption", "method": {"name": "r²SCAN by independent particles, moved to HSE06's gap, without excitons, local fields, phonons or spin–orbit coupling", "program": "dft", "known_error": "In our tests on 54 crystals with direct gaps over 1.2 eV, it missed the refractive index measured below the gap by 3% on average, while Abbe numbers were about a quarter too high, and absorption near the edge was often only half the measured."}, "notes": ["The onsets share the error of HSE06's gap. In our tests on 19 crystals other than halides to which it gave over 6 eV, HSE06 missed the measured gap, mostly an edge of absorption, by 0.65 eV on average, and was usually too narrow.", "The remaining notes are on the crystal's structure and ground state.", "The gap in r²SCAN is typically 20 to 30% too narrow, by our tests."], "values": {"refractive_index_at_long_wavelengths": 1.57, "electronic_permittivity": 2.47, "refractive_index_at_589_nm": 1.59, "refractive_index_at_589_nm_by_polarisation": {"at 5° from c": 1.57, "along b": 1.59, "nearly perpendicular to the bc plane": 1.6}, "birefringence_at_long_wavelengths": 0.03, "birefringence_at_589_nm": 0.032, "abbe_number": 52, "onset_of_direct_absorption_at_1_per_μm_eV": 6.5, "onset_above_band_gap_eV": 0.2, "onset_of_direct_absorption_at_10_per_μm_eV": 7.34, "direct_absorption_at_589_nm_per_μm": 0, "efficiency_of_an_ideal_solar_cell_0.5_μm_thick_by_direct_absorption_percent": 0.0}, "structure": {"cell": {"a": 17.054, "b": 5.806, "c": 10.627, "beta": 127.33}, "sites": [["Cs", "4c", 0.25, 0.25, 0], ["Na", "4a", 0, 0, 0], ["Na", "4e", 0, 0.335, 0.25], ["O", "8f", 0.1071, 0.2962, 0.1811], ["H", "8f", 0.1133, 0.4348, 0.1353], ["H", "8f", 0.1755, 0.251, 0.261], ["Cl", "4e", 0, 0.8199, 0.25], ["Cl", "8f", 0.1584, 0.2677, 0.5736]], "relaxed_in": "r²SCAN", "starting_structure": "a measured one from the Crystallography Open Database"}, "ground_state": {"method": "r²SCAN", "program": "dft", "energy_above_hull_meV_per_atom": 0, "magnetic_order": "none"}, "notes_on_the_results": {"notes": ["Every transition is moved up by 0.71 eV, which makes the least direct gap 6.31 eV, as in HSE06. That is also its band gap, to within 0.02 eV.", "The transition across r²SCAN's least direct gap, at Γ, is allowed: its Kane energy 2|p|²/m is 1.22 eV, as a mean over polarisations.", "Some polarisation reaches 1 per μm at 6.34 eV, and at 6.53 eV all of them do, a spread of 0.19 eV. The first polarisation lies nearly perpendicular to the bc plane and the last along b, 90° apart.", "Up to 13 eV, the mean ε₂, smoothed, has peaks of 3.4 at 9.0 eV, 2.8 at 10.7 eV and 3.2 at 11.6 eV."]}, "run_times": {"this_property": ["HSE06 single point with band energies (24 atoms, 24 k-points, bands at 4 k-points): 39 s on 16 vCPUs (AMD EPYC).", "r²SCAN single point with independent-particle optics, 2 runs (24 atoms, 45 k-points): 19 s (1 k-point for the optics, 56 empty bands) and 8.9 min (90 empty bands) on 4 vCPUs (AMD EPYC).", "Together these used 47 vCPU-minutes."]}}